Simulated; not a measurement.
{"formula": "ScCoC", "space_group": "C2/m", "property": "optical response and colour of a metal", "method": {"name": "r²SCAN", "program": "dft", "known_error": "In our tests on 21 metals, its reflectance near 633 nm missed the measured one by 4 percentage points in the median, but by 19 to 28 in copper, TiN and AuAl₂, and in an earlier test by 38 in VN."}, "notes": ["The spectrum is that of independent particles, without local fields or spin–orbit coupling. The free electrons' damping isn't calculated, but taken as 0.1 eV. The transitions between bands are smeared by 0.1 eV, and their lifetimes, which would smooth peaks and dips, are left out.", "A reflectance is a flat surface's at normal incidence, and the colour is that of its mirror reflection in daylight. They and ε are means over polarisations. The film is free-standing and has that mean ε, and the sunlight is AM1.5G. The sphere is far smaller than the wavelength, and a value for a range is a mean over photon energy.", "The lowest plasmon is taken as the first energy at which ε₁ rises through zero with an ε₂ under 2, or under 5 if that zero is sharp. The strongest peak of energy loss can lie far higher. Over 8 eV ε₁ often grazes zero, so the plasmon can be many eV wide, and another zero could have counted. Its energy hasn't been tested against measurement.", "The remaining notes are on the crystal's structure and ground state.", "r²SCAN puts the magnetic metals Cr, Fe and Co too low in energy beside many of their compounds, so one that has been made can seem unstable, most of all where that element is among its competing phases."], "caution": "The crystal's structure or ground state is in some doubt; see the notes after the results.", "structure": {"cell": {"a": 8.646, "b": 3.218, "c": 5.425, "beta": 106.39}, "sites": [["Sc", "4i", 0.1075, 0, 0.3217], ["Co", "4i", 0.3457, 0, 0.1138], ["C", "4i", 0.2145, 0, 0.7601]], "relaxed_in": "r²SCAN", "starting_structure": "a calculated one from the Alexandria database"}, "values": {"unscreened_plasma_energy_of_free_electrons_eV": 3.32, "least_unscreened_plasma_energy_over_polarisations_eV": 2.26, "polarisation_of_plasmon_and_onset": "in the direction in which the crystal conducts best", "lowest_plasmon_eV": 10.64, "interband_onset_eV": null, "reflectance_percent": {"450 nm": 49, "550 nm": 50, "633 nm": 53, "650 nm": 54}, "permittivity_at_633_nm": {"ε1": 0.36, "ε2": 20}, "interband_ε2": {"0.5 eV": 22, "0.75 eV": 33, "1 eV": 29, "1.25 eV": 27, "1.5 eV": 23, "2 eV": 19, "3 eV": 11, "5 eV": 9.0}, "colour_CIELAB": {"L*": 76, "a*": 0, "b*": 2, "C*": 2}, "sunlight_absorbed_by_an_opaque_piece_percent": 47, "daylight_through_a_10_nm_film_percent": 25, "width_of_hyperbolic_range_eV": 0.0, "absorption_of_a_small_sphere_in_water_um2_per_um3": {"400 to 700 nm": 16, "700 to 1350 nm": 4.6}, "mean_interband_ε2_from_800_to_2500_nm": 28}, "ground_state": {"method": "r²SCAN", "program": "dft", "energy_above_hull_meV_per_atom": 114, "magnetic_order": "none"}, "notes_on_the_results": {"notes": ["The free electrons' plasma energy is 3.32 eV (4.4 along b, 3.0 along a and 2.3 perpendicular to the ab plane). The plasmon is given for light polarised in the direction in which the crystal conducts best. That polarisation's ε₁ first rises through zero at 0.58 eV, but with an ε₂ of 38 that is too damped to count as a plasmon. The lowest zero that is sharp, or has little loss, is the plasmon at 10.64 eV.", "Up to 8 eV, the mean ε₂ of the transitions between bands has local peaks of 36 at 0.8 eV and 9.9 at 5.3 eV. For light polarised in the direction in which the crystal conducts best, the ε₂ of the transitions between bands is already over 1 at 0.3 eV, the lowest energy that is looked at, so no onset is given. A clear window, in which it stays under 1 just above the plasmon, is looked for only where the plasmon lies under 5 eV.", "At 633 nm, by axis, ε is −3.4 + 17i along a, −2.0 + 26i along b and 6.5 + 17i perpendicular to the ab plane. Depending on the polarisation, the reflectance runs from 46 to 59%, a contrast of 13 points.", "The absorption of a small sphere of it in water has no strong, clear peak between 0.5 and 5 eV, but rises to 45 μm² per μm³ by 5 eV. The sphere's plasmon needs ε₁ near −3.5 and a small ε₂.", "From 1.30 eV to 4.63 eV, ε₁ is negative for one polarisation and positive for another, and that is the widest of several such stretches. But to count as hyperbolic it has to be larger in size than ε₂ in both, and no such range is 0.05 eV wide. Within that stretch it comes nearest at 3.41 eV, where ε is −4.3 + 8.4i along b and 3.9 + 7.4i at 8° from c.", "The remaining notes are on the crystal's structure and ground state.", "Another structure of this formula, one built by analogy with a form of LuCoC, in space group P4_2/mmc, lies 72 meV per atom below the crystal."]}, "run_times": {"this_property": ["r²SCAN single point with independent-particle optics (6 atoms, 972 k-points, 77 bands, k·p interpolation between the k-points): 61 s on 4 vCPUs (AMD EPYC)."]}}